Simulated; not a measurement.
{"formula": "AgAlP2S6", "space_group": "Fdd2", "property": "relaxed structure and formation energy", "method": {"name": "r²SCAN", "program": "dft", "known_error": "On compounds other than oxides and halides in our tests, it missed measured formation enthalpies by 0.06 eV per atom and volumes by 1.6% on average. Its competing phases and elements may have used any of our builds. Put on one zero, their energies agreed within 0.13 meV per atom in nine of ten, but about one magnetic run in fifty ended in another state."}, "notes": ["A learned potential took the relaxation's first steps, and DFT finished it. No distortion of lower symmetry was looked for, except any that an order of spins or orbitals brings, so the crystal may be unstable against one.", "The hull is built from a list of measured and predicted phases of these elements, in the same method. Most of those were relaxed by a learned potential and then loosely by DFT, which in a few left the potential's cell as it was.", "In our tests the cohesive energies of 22 transition metals missed by 0.4 eV per atom on average, and a compound carries its elements' errors in proportion.", "A label such as S1 counts that element's sites, in the structure's order.", "The formation energy is relative to fcc Ag, fcc Al, black P (measured enthalpies usually start from red P or else from white P, which lies higher) and orthorhombic S₈.", "r²SCAN puts Cu's and Ag's filled d levels too high, so such a compound's gap is typically 0.6 to 1.1 eV too narrow, and can close."], "caution": "Some of these results are doubtful; see the notes after them.", "structure": {"cell": {"a": 7.941, "b": 10.835, "c": 20.786}, "sites": [["Ag", "8a", 0, 0, 0], ["Al", "8a", 0, 0, 0.3304], ["P", "16b", 0.1132, 0.4408, 0.671], ["S", "16b", 0.0054, 0.2762, 0.8421], ["S", "16b", 0.0205, 0.2442, 0.5043], ["S", "16b", 0.0297, 0.265, 0.6643]], "relaxed_in": "r²SCAN", "before_relaxation": {"source": "a guess, made by putting other elements into another crystal's structure, and relaxing or resizing it with learned potentials", "space_group": "Fdd2", "cell": {"a": 8.062, "b": 10.771, "c": 20.815}, "sites": [["Ag", "8a", 0, 0, 0], ["Al", "8a", 0, 0, 0.3381], ["P", "16b", 0.1125, 0.441, 0.6784], ["S", "16b", 0.0022, 0.2751, 0.8496], ["S", "16b", 0.0242, 0.2439, 0.5119], ["S", "16b", 0.0334, 0.2631, 0.6721]]}}, "values": {"formation_energy_eV_per_atom": -0.532, "energy_above_hull_meV_per_atom": 0, "cohesive_energy_eV_per_atom": 3.63, "band_gap_eV": 2.47, "gap_is_direct": true, "least_direct_gap_eV": 2.47, "density_g_per_cm3": 2.89, "volume_Å3_per_atom": 22.35, "magnetic_order": "none", "dimensions_of_bonding": 3, "is_polar": true, "nearest_neighbours_Å": {"P–S": 2.02, "Al–S": 2.41, "Ag–S": 2.78}, "neighbours": {"Ag": "6 S (2 at 2.78, 2 at 2.80 and 2 at 2.85 Å) [AgS₆ octahedron, angles 80 to 103°]", "Al": "6 S (2 at 2.41, 2 at 2.44 and 2 at 2.48 Å) [AlS₆ octahedron, angles 83 to 98°]", "P": "3 S (2 at 2.02 and 1 at 2.05 Å) and 1 P at 2.21 Å", "S1": "1 P at 2.02 Å, 1 Al at 2.44 Å (P–S–Al 84°) and 1 Ag at 2.80 Å", "S2": "1 P at 2.05 Å, 1 Al at 2.41 Å (P–S–Al 103°) and 1 Ag at 2.78 Å", "S3": "1 P at 2.02 Å, 1 Al at 2.48 Å (P–S–Al 83°) and 1 Ag at 2.85 Å"}, "shortest_distances_of_other_pairs_Å": {"Ag–Al": 3.75}, "lowest_mixture_of_other_formulas": [{"formula": "AlPS4", "space_group": "P-42c", "share_of_atoms": 0.6, "formation_energy_eV_per_atom": -0.699, "structure_is_from": "the Materials Project"}, {"formula": "Ag2PS3", "space_group": "P2_12_12_1", "share_of_atoms": 0.3, "formation_energy_eV_per_atom": -0.266, "structure_is_from": "the Materials Project"}, {"formula": "PS", "space_group": "P2_1/c", "share_of_atoms": 0.1, "formation_energy_eV_per_atom": -0.194, "structure_is_by_analogy": true}], "energy_above_that_mixture_meV_per_atom": -14}, "notes_on_the_results": {"notes": ["Through its 6 S, Ag shares edges with 2 Al, and corners with 2 Al and 6 P. Through its 6 S, Al shares edges with 2 Ag and 2 P, and corners with 2 Ag and 2 P. Through its 3 S, P shares an edge with 1 Al, and corners with 3 Ag and 1 Al.", "The PS in the mixture lies 30 meV per atom below a measured form, which is in space group C2/c (COD 2106562).", "Only estimates put some other structures of this formula higher, so one may still be lower. They rest on stored DFT results in the DFT code's r²SCAN+rVV10, shifted by a fit to the scale of the DFT code's r²SCAN. Only the shift depends on structures that a learned potential relaxed.", "No moments survive from a start with parallel spins.", "The band gap is direct, at Γ. The valence bands are as high at a point near k = (0.2, 0, 0), to within 0.01 eV. Here k is in the reciprocal axes of the conventional cell."]}, "run_times": {"relaxation_and_ground_state": ["The learned potential PET-MAD, first guess at the structure, which DFT may not use (20 atoms): 16 s on 4 vCPUs (AMD EPYC).", "r²SCAN single point, 2 runs (20 atoms): 30 s (32 k-points, spin-polarised) and 36 s (96 k-points) on 4 vCPUs (AMD EPYC).", "r²SCAN relaxation (20 atoms, 32 k-points, 8 steps): 15 s on 16 vCPUs (AMD EPYC).", "r²SCAN single point with band energies (20 atoms, 32 k-points, bands at 54 k-points): 22 s on 16 vCPUs (AMD EPYC).", "r²SCAN single point with band energies (20 atoms, 32 k-points, bands at 11 k-points): 21 s on 4 vCPUs (AMD EPYC).", "Together these used 17 vCPU-minutes."]}}